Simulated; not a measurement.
{"formula": "KVO3", "space_group": "Pbcm", "property": "relaxed structure and ground state", "method": {"name": "B3LYP", "program": "dft", "in_general": "The crystal is relaxed with density functional theory in a plane-wave PAW code, using B3LYP, a hybrid functional that was fitted to molecules, with a fifth of exact exchange, with spin. DFT starts from a learned potential's guess (PET-MAD or PET-OMat) where that lies near the starting structure, and from the starting structure too where the guess goes far. A few collinear magnetic orders are tried wherever a moment survives, and the relaxation keeps the starting symmetry unless such an order lowers it. All this is at 0 K, for perfectly ordered crystals, without zero-point energy, spin–orbit coupling, a Hubbard U or long-range dispersion forces. Here r²SCAN relaxes each crystal first and searches its magnetic orders. B3LYP then relaxes it again on a coarser k-mesh, and its energy is corrected to the usual mesh by the change that r²SCAN shows between the two. In HSE06, where we tested it, that leaves an error of about 2 meV per atom in an insulator, and up to 20 in a metal. Where both functionals give a crystal no moments and a gap of over 0.15 eV, and r²SCAN shows that the coarser mesh displaces its structure, that is corrected in the same way."}, "values": {"volume_Å3_per_atom": 16.82, "density_g_per_cm3": 2.73, "band_gap_eV": 4.96, "least_direct_gap_eV": 4.99, "magnetic_order": "none"}, "structure": {"cell": {"a": 5.387, "b": 10.911, "c": 5.722}, "sites": [["K", "4d", 0.0517, 0.1061, 0.25], ["V", "4d", 0.4885, 0.8379, 0.25], ["O", "4c", 0.4084, 0.25, 0], ["O", "4d", 0.1852, 0.8544, 0.25], ["O", "4d", 0.3739, 0.4705, 0.25]], "relaxed_in": "B3LYP", "starting_structure": "a measured one from the Crystallography Open Database", "before_relaxation": {"space_group": "Pbcm", "cell": {"a": 5.176, "b": 10.794, "c": 5.68}, "sites": [["K", "4d", 0.0643, 0.1046, 0.25], ["V", "4d", 0.4765, 0.8383, 0.25], ["O", "4c", 0.4112, 0.25, 0], ["O", "4d", 0.1602, 0.8514, 0.25], ["O", "4d", 0.3893, 0.4759, 0.25]]}}, "measured": ["Measured at an unlisted temperature: a = 5.176 Å, b = 10.794 Å and c = 5.680 Å (Hawthorne and Calvo, Journal of Solid State Chemistry 22, 157, 1977; COD 1527491). The relaxed volume is 6.0% larger. In the measured cell, the relaxed fractional coordinates put every atom within 0.14 Å of its measured place."], "notes_on_the_results": {"notes": ["Relaxed KVO₃: space group Pbcm, 20 atoms in the primitive cell, 16.82 Å³ per atom, 2.73 g/cm³", "Neighbours: K has 10 O at 2.73 to 3.45 Å [2 more O at 4.06 Å]. V has 4 O (1 at 1.63, 1 at 1.64 and 2 at 1.81 Å) [VO₄ tetrahedron, uneven bonds, angles 104 to 111°]. O1 has 2 V at 1.81 Å (144° apart) and 2 K at 2.86 Å. O2 has 1 V at 1.64 Å and 4 K (1 at 2.84, 1 at 3.00 and 2 at 3.16 Å). O3 has 1 V at 1.63 Å and 4 K (1 at 2.73, 1 at 3.43 and 2 at 3.45 Å). The shortest V–V distance is 3.44 Å, K–V 3.54 Å and K–K 3.72 Å.", "Formation energy: −2.603 eV per atom, from bcc K (space group Im-3m), bcc V (space group Im-3m) and O₂ molecules.", "Magnetism: no moments.", "r²SCAN had relaxed the crystal to 15.67 Å³ per atom.", "Band gap (B3LYP): 4.96 eV, indirect, from a point near k = (0.5, 0, 0.33) to the zone-boundary point k = (0.5, 0, 0). The least direct gap is 4.99 eV, at the zone-boundary point k = (0.5, 0, 0). On this structure r²SCAN's gap is 3.46 eV, and its least direct gap is 3.48 eV. Here k is in the reciprocal axes of the conventional cell."]}, "run_times": {"this_calculation": ["r²SCAN single point, 3 runs (20 atoms): from 6 s (12 k-points) to 18 s (144 k-points) on 4 vCPUs (AMD EPYC), summing to 39 s.", "r²SCAN single point (20 atoms, 144 k-points): 6 s on 16 vCPUs (AMD EPYC).", "r²SCAN relaxation (20 atoms, 36 k-points, 7 steps): 9 s on 16 vCPUs (Intel Xeon).", "B3LYP relaxation (20 atoms, 12 k-points, 8 steps): 58 s on 16 vCPUs (Intel Xeon).", "r²SCAN single point with band energies (20 atoms, 36 k-points, bands at 73 k-points): 14 s on 16 vCPUs (Intel Xeon).", "r²SCAN single point with band energies (20 atoms, 36 k-points, bands at 11 k-points): 10 s on 4 vCPUs (AMD EPYC).", "B3LYP single point with band energies (20 atoms, 18 k-points, bands at 2 k-points): 19 s on 16 vCPUs (Intel Xeon).", "Together these used 32 vCPU-minutes."]}}